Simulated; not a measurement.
{"material": "Fm-3m TbAs(100) on Cmcm Zr₃AlN(001)", "family": "joints between two conductors", "design": {"substrate": "Zr3AlN", "film": "TbAs", "fit": 1}, "method": "One abrupt interface between two stoichiometric slabs in vacuum, at 0 K, with the film strained to the substrate. Indices are on the axes of each space group's standard setting. Each crystal was relaxed beforehand in r²SCAN+rVV10 in VASP. The learned potential PET-MAD ranked its faces and endings, and with D3 chose the arrangement, and but for magnetic metals and some other magnets set the film's thinning and inner displacements and each slab's far face, which DFT holds as they are. r²SCAN+rVV10 in our DFT code (PAW, 480 eV, dipole correction) relaxed up to 6 Å on each side of the interface, and the same atoms of each slab alone, for up to three pairs of endings. The values are those of the pair with the highest work of separation less the cost of its two cuts, which is the potential's less what the bare slabs gain in DFT.", "check_against_measurements": {"summary": "The works were compared with published values for 30 pairs. The 6 pairs of solid elements, whose values rest on estimated surface energies, were 0.27 J/m² off (root mean square), but the 24 of a metal on a carbide, nitride or boride, mostly measured as liquid drops and then raised by 28% (the median by which the solid metals' calculated surface energies exceed their liquids' measured surface tensions), were 1.3 J/m² too high on average, and their differences hardly beat predicting none (1.15 against 1.26 J/m²). The work functions of 41 faces, nearly all of elements, were 0.31 eV off, and 0.11 eV too low on average. Works between other compounds, and the distance, are unchecked. About a fifth of the library was added after this comparison: most of its magnets, ordered alloys and semimetals, every crystal of over 24 atoms, and those with Pr, Nd or a noble gas.", "properties": {"work of separation": {"bar": "missed, with an error in a change of 1.18 J/m², against a bar of 0.45 and 1.44 for predicting no change", "least_change_taken_as_resolved": "1.45 J/m²"}, "contact potential": {"bar": "missed, with an error in a change of 0.41 eV, against a bar of 0.30 and 0.82 for predicting no change", "least_change_taken_as_resolved": "0.45 eV"}}}, "known_limit": "Where our DFT code holds a lanthanide's 4f shell in the core, it uses pslibrary's PAW files with an added f projector. That projector was set by agreement with VASP, so a repeat in VASP isn't wholly independent.", "warnings": ["The 4f electrons of Tb are held in the core, as for a trivalent atom, by pslibrary's PAW files with an added f projector that was set by agreement with VASP.", "Nothing tests how far the two crystals would react in time, or whether this interface could be grown. Other faces, endings or oxygen contents can give very different values."], "caution": "Some of these results are doubtful; see the notes after them.", "substrate": {"formula": "Zr3AlN", "space_group": "Cmcm", "lattice_lengths_A": [3.361, 11.527, 8.983], "face": "(001)", "cells_in_the_ending": 1, "outer_planes_before_relaxing": "Zr, N at 0.4 Å, Zr at 0.8 Å, ZrAl at 2.6 Å", "on_the_relaxed_bare_face": "each element's outermost atom lies at a depth of 0.0 Å for Zr, 0.2 Å for N and 2.5 Å for Al", "bare_work_function_eV": 3.57}, "film": {"formula": "TbAs", "space_group": "Fm-3m", "lattice_lengths_A": [5.824, 5.824, 5.824], "face": "(100)", "cells_in_the_ending": 1, "outer_planes_before_relaxing": "TbAs, TbAs at 2.9 Å", "on_the_relaxed_bare_face": "each element's outermost atom lies at a depth of 0.0 Å for As and 0.1 Å for Tb", "note": "The lattice lengths are the unstrained crystal's, and the bare levels the strained film's.", "bare_work_function_eV": 3.98}, "fit": "8 cells of TbAs(100) on 7 of Zr₃AlN(001), with [010] along [010], in 135.6 Å² and 169 atoms; the film is strained by +1.0% and −1.0% in the plane and +0.2% along its normal", "values": {"work_of_separation_J_per_m2": 1.82, "shortest_distance_across_A": 2.62, "contact_potential_eV": 0.41}, "standard_errors": {}, "definitions": {"work_of_separation_J_per_m2": "The energy to part the interface into two relaxed slabs, with the film still strained.", "shortest_distance_across_A": "The shortest distance between an atom of the substrate and one of the film.", "contact_potential_eV": "The film's work function less the substrate's, on the bare faces that join."}, "search": ["the learned potential PET-MAD, with D3's dispersion, relaxed 32 placings of 2 pairs of endings, and has a work of separation of 1.90 J/m² for this one", "Zr₃AlN ends, before relaxing and in one cell of its face, in Zr, N at 0.4 Å, Zr at 0.8 Å, ZrAl at 2.6 Å", "TbAs ends, before relaxing and in one cell of its face, in TbAs, TbAs at 2.9 Å", "the potential has no spin, and was given Y in place of Tb"], "other_endings": ["in the same DFT with Zr₃AlN ending in ZrAl, Zr at 1.9 Å, N at 2.2 Å, Zr at 2.6 Å, which ranks 0.07 J/m² behind: contact potential +0.04 eV and work of separation 1.76 J/m², with a bare work function of 3.94 eV for Zr₃AlN and As–Al nearest across (its joined cell's furthest atom, of As, moved 0.40 Å)"], "bonding": "shortest distance across 2.62 Å (Tb–N, the film's atom first); contacts within 1.17 times their covalent radii and 0.7 Å of both atoms' shortest: Tb–N 2.2 per nm² at 2.62–2.73 Å, As–Zr 13.3 per nm² at 2.78–3.44 Å, Tb–Zr 8.1 per nm² at 3.11–3.60 Å", "structure": {"cell_A": [[0.0, 11.527, 0.0], [-11.764, 5.763, 0.0], [0.0, 0.0, 36.0]], "symbols": "Zr Al Zr N Zr Zr Al Zr N Zr Zr Al Zr N Zr Zr Al Zr N Zr Zr Al Zr N Zr Zr Al Zr N Zr Zr Al Zr N Zr Zr Al Zr N Zr Zr Al Zr N Zr Zr Al Zr N Zr Zr Al Zr N Zr Zr Al Zr N Zr Zr Al Zr N Zr Zr Al Zr N Zr Zr Al Zr N Zr Zr Al Zr N Zr Zr Al Zr N Zr Zr Al Zr N Zr Zr Al Zr N Zr Zr Al Zr N Zr Zr Al Zr N Zr Tb As Tb As Tb As Tb As Tb As Tb As Tb As Tb As Tb As Tb As Tb As Tb As Tb As Tb As Tb As Tb As Tb As Tb As Tb As Tb As Tb As Tb As Tb As Tb As Tb As Tb As Tb As Tb As Tb As Tb As Tb As Tb As", "substrate_atoms": 105, "positions_from_the_learned_potential_A": [[-8.41, 5.26, 6.79], [-6.72, 14.39, 6.58], [-8.41, 13.0, 8.52], [-10.09, 11.51, 8.93], [-6.72, 4.29, 9.28], [-6.72, 12.06, 11.13], [-8.4, 14.38, 11.15], [-6.72, 4.3, 12.99], [-10.08, 11.53, 13.38], [-8.41, 13.0, 13.78], [-8.38, 5.23, 15.55], [-6.7, 14.4, 15.67], [-8.41, 12.94, 17.63], [-10.21, 11.49, 18.03], [-6.74, 4.27, 18.19], [-6.73, 11.03, 6.79], [-5.04, 8.63, 6.58], [-6.72, 7.24, 8.52], [-8.41, 5.75, 8.93], [-5.04, 10.05, 9.28], [-5.04, 6.29, 11.13], [-6.72, 8.61, 11.15], [-5.04, 10.06, 12.99], [-8.4, 5.76, 13.38], [-6.72, 7.23, 13.76], [-6.76, 10.99, 15.58], [-5.04, 8.55, 15.73], [-6.74, 7.2, 17.8], [-8.37, 5.74, 17.63], [-5.03, 10.04, 18.08], [-5.05, 5.26, 6.79], [-3.36, 2.86, 6.58], [-5.04, 13.0, 8.52], [-6.73, 11.51, 8.93], [-3.36, 4.29, 9.28], [-3.36, 12.06, 11.13], [-5.04, 2.85, 11.15], [-3.36, 4.3, 12.99], [-6.72, 11.53, 13.38], [-5.04, 12.98, 13.77], [-5.04, 5.32, 15.67], [-3.38, 2.87, 15.67], [-5.04, 12.98, 17.57], [-6.67, 11.45, 17.77], [-3.35, 4.27, 18.19], [-3.36, 11.03, 6.79], [-1.68, 8.63, 6.58], [-3.36, 7.24, 8.52], [-5.04, 5.75, 8.93], [-1.68, 10.05, 9.28], [-1.68, 6.29, 11.13], [-3.36, 8.61, 11.15], [-1.68, 10.06, 12.99], [-5.04, 5.76, 13.38], [-3.36, 7.23, 13.76], [-3.32, 10.99, 15.57], [-1.67, 8.62, 15.7], [-3.35, 7.2, 17.79], [-5.04, 5.72, 18.11], [-1.62, 10.13, 18.22], [-1.68, 5.26, 6.79], [-0.0, 2.86, 6.58], [-1.68, 1.48, 8.52], [-3.36, 11.51, 8.93], [-0.0, 4.29, 9.28], [-0.0, 0.53, 11.13], [-1.68, 2.85, 11.15], [-0.0, 4.3, 12.99], [-3.36, 11.53, 13.38], [-1.67, 1.47, 13.77], [-1.71, 5.23, 15.55], [-11.73, 8.61, 15.72], [-1.68, 1.41, 17.63], [-3.41, 11.46, 17.76], [-0.19, 4.3, 18.19], [-0.0, 11.03, 6.79], [-10.08, 14.39, 6.58], [-0.0, 7.24, 8.52], [-1.68, 5.75, 8.93], [-10.09, 15.82, 9.28], [-10.08, 12.06, 11.13], [-0.0, 8.61, 11.15], [-10.08, 15.83, 12.99], [-1.68, 5.76, 13.38], [-0.0, 7.22, 13.77], [-11.75, 16.81, 15.65], [-10.11, 14.38, 15.72], [-0.06, 7.23, 17.69], [-1.72, 5.73, 17.63], [-9.9, 15.83, 18.19], [-10.09, 11.03, 6.79], [-8.4, 8.63, 6.58], [-10.09, 7.24, 8.52], [-0.0, 11.51, 8.93], [-8.41, 10.05, 9.28], [-8.4, 6.29, 11.13], [-10.08, 8.61, 11.15], [-8.4, 10.06, 12.99], [0.0, 0.0, 13.38], [-10.08, 7.23, 13.77], [-10.09, 11.04, 15.65], [-8.4, 8.62, 15.71], [-10.03, 7.24, 17.7], [-11.65, 5.73, 18.04], [-8.46, 10.14, 18.22], [-2.12, 11.41, 29.28], [-10.94, 5.65, 29.42], [-10.94, 5.64, 26.49], [-2.12, 11.41, 26.46], [-2.1, 11.42, 23.6], [-2.12, 2.78, 23.62], [-11.14, 5.77, 20.7], [-2.18, 11.42, 20.74], [-5.06, 2.76, 29.28], [-2.12, 2.76, 29.42], [-2.12, 2.76, 26.49], [-5.06, 2.76, 26.46], [-5.06, 2.79, 23.6], [-5.06, 5.64, 23.55], [-2.1, 2.76, 20.83], [-5.05, 2.78, 20.16], [-8.0, 5.65, 29.28], [-5.06, 5.65, 29.42], [-5.06, 5.64, 26.49], [-8.0, 5.64, 26.46], [-8.0, 5.63, 23.56], [-8.0, 8.52, 23.63], [-5.05, 5.69, 20.67], [-8.04, 5.6, 20.57], [-10.94, 8.53, 29.28], [-8.0, 8.53, 29.42], [-8.0, 8.53, 26.49], [-10.94, 8.53, 26.46], [-10.93, 8.54, 23.57], [-10.95, 11.42, 23.55], [-7.94, 8.48, 20.86], [-10.8, 8.6, 20.27], [-2.12, 5.65, 29.28], [-10.94, 11.41, 29.42], [-10.94, 11.41, 26.49], [-2.12, 5.64, 26.46], [-2.12, 5.63, 23.56], [-2.12, 8.52, 23.63], [-10.75, 11.53, 20.71], [-2.07, 5.6, 20.57], [-5.06, 8.53, 29.28], [-2.12, 8.53, 29.42], [-2.12, 8.53, 26.49], [-5.06, 8.53, 26.46], [-5.06, 8.51, 23.58], [-5.06, 11.42, 23.62], [-2.19, 8.49, 20.86], [-5.07, 8.51, 20.36], [-8.0, 11.41, 29.28], [-5.06, 11.41, 29.42], [-5.06, 11.41, 26.49], [-8.0, 11.41, 26.46], [-8.02, 11.42, 23.6], [-8.0, 14.3, 23.62], [-5.07, 11.47, 20.89], [-7.95, 11.42, 20.74], [-10.94, 14.29, 29.28], [-8.0, 14.29, 29.42], [-8.0, 14.29, 26.49], [-10.94, 14.29, 26.46], [-10.96, 14.31, 23.57], [-10.93, 5.66, 23.55], [-8.02, 14.29, 20.82], [-11.09, 14.37, 20.25]], "relaxed_positions_A": [[-8.41, 5.26, 6.79], [-6.72, 14.39, 6.58], [-8.41, 13.0, 8.52], [-10.09, 11.51, 8.93], [-6.72, 4.29, 9.28], [-6.72, 12.06, 11.13], [-8.4, 14.38, 11.15], [-6.72, 4.3, 12.99], [-10.08, 11.53, 13.38], [-8.41, 12.99, 13.76], [-8.38, 5.23, 15.56], [-6.72, 14.4, 15.67], [-8.41, 12.93, 17.61], [-10.23, 11.51, 18.03], [-6.75, 4.3, 18.19], [-6.73, 11.03, 6.79], [-5.04, 8.63, 6.58], [-6.72, 7.24, 8.52], [-8.41, 5.75, 8.93], [-5.04, 10.05, 9.28], [-5.04, 6.29, 11.13], [-6.72, 8.61, 11.15], [-5.04, 10.06, 12.99], [-8.4, 5.76, 13.38], [-6.72, 7.23, 13.76], [-6.74, 10.98, 15.58], [-5.04, 8.59, 15.69], [-6.73, 7.22, 17.71], [-8.37, 5.76, 17.63], [-5.03, 10.06, 18.11], [-5.05, 5.26, 6.79], [-3.36, 2.86, 6.58], [-5.04, 13.0, 8.52], [-6.73, 11.51, 8.93], [-3.36, 4.29, 9.28], [-3.36, 12.06, 11.13], [-5.04, 2.85, 11.15], [-3.36, 4.3, 12.99], [-6.72, 11.53, 13.38], [-5.04, 12.99, 13.78], [-5.05, 5.28, 15.67], [-3.36, 2.88, 15.67], [-5.04, 12.98, 17.55], [-6.68, 11.48, 17.76], [-3.35, 4.3, 18.19], [-3.36, 11.03, 6.79], [-1.68, 8.63, 6.58], [-3.36, 7.24, 8.52], [-5.04, 5.75, 8.93], [-1.68, 10.05, 9.28], [-1.68, 6.29, 11.13], [-3.36, 8.61, 11.15], [-1.68, 10.06, 12.99], [-5.04, 5.76, 13.38], [-3.36, 7.23, 13.76], [-3.34, 10.98, 15.58], [-1.68, 8.65, 15.66], [-3.36, 7.22, 17.73], [-5.05, 5.75, 18.09], [-1.63, 10.14, 18.22], [-1.68, 5.26, 6.79], [-0.0, 2.86, 6.58], [-1.68, 1.48, 8.52], [-3.36, 11.51, 8.93], [-0.0, 4.29, 9.28], [-0.0, 0.53, 11.13], [-1.68, 2.85, 11.15], [0.0, 4.3, 12.99], [-3.36, 11.53, 13.38], [-1.68, 1.46, 13.76], [-1.7, 5.23, 15.56], [-11.76, 8.62, 15.69], [-1.67, 1.4, 17.62], [-3.41, 11.48, 17.75], [-0.22, 4.31, 18.2], [-0.0, 11.03, 6.79], [-10.08, 14.39, 6.58], [-0.0, 7.24, 8.52], [-1.68, 5.75, 8.93], [-10.09, 15.82, 9.28], [-10.08, 12.06, 11.13], [-0.0, 8.61, 11.15], [-10.08, 15.83, 12.99], [-1.68, 5.76, 13.38], [-0.0, 7.22, 13.77], [-11.75, 16.79, 15.66], [-10.09, 14.39, 15.69], [-0.06, 7.24, 17.64], [-1.73, 5.76, 17.63], [-9.88, 15.84, 18.19], [-10.09, 11.03, 6.79], [-8.4, 8.63, 6.58], [-10.09, 7.24, 8.52], [-0.0, 11.51, 8.93], [-8.41, 10.05, 9.28], [-8.4, 6.29, 11.13], [-10.08, 8.61, 11.15], [-8.4, 10.06, 12.99], [0.0, 0.0, 13.38], [-10.08, 7.23, 13.77], [-10.1, 11.02, 15.66], [-8.41, 8.65, 15.66], [-10.02, 7.25, 17.65], [-11.62, 5.75, 18.03], [-8.46, 10.14, 18.22], [-2.12, 11.41, 29.3], [-10.94, 5.65, 29.44], [-10.94, 5.65, 26.51], [-2.12, 11.41, 26.48], [-2.1, 11.41, 23.62], [-2.11, 2.77, 23.62], [-11.13, 5.77, 20.71], [-2.18, 11.43, 20.71], [-5.06, 2.77, 29.3], [-2.12, 2.77, 29.44], [-2.12, 2.77, 26.51], [-5.06, 2.77, 26.48], [-5.06, 2.78, 23.66], [-5.06, 5.63, 23.57], [-2.12, 2.77, 20.84], [-5.06, 2.78, 20.12], [-8.01, 5.65, 29.3], [-5.06, 5.65, 29.44], [-5.06, 5.65, 26.51], [-8.0, 5.65, 26.48], [-8.0, 5.64, 23.59], [-8.0, 8.52, 23.64], [-5.06, 5.69, 20.71], [-8.05, 5.59, 20.57], [-10.95, 8.53, 29.3], [-8.0, 8.53, 29.44], [-8.0, 8.53, 26.51], [-10.94, 8.53, 26.48], [-10.93, 8.54, 23.61], [-10.95, 11.43, 23.56], [-7.93, 8.48, 20.86], [-10.78, 8.61, 20.23], [-2.12, 5.65, 29.3], [-10.94, 11.41, 29.44], [-10.94, 11.41, 26.51], [-2.12, 5.65, 26.48], [-2.12, 5.64, 23.59], [-2.12, 8.52, 23.64], [-10.75, 11.54, 20.71], [-2.07, 5.59, 20.56], [-5.06, 8.53, 29.3], [-2.12, 8.53, 29.44], [-2.12, 8.53, 26.51], [-5.06, 8.53, 26.48], [-5.06, 8.52, 23.59], [-5.06, 11.43, 23.63], [-2.2, 8.48, 20.86], [-5.07, 8.5, 20.42], [-8.01, 11.41, 29.3], [-5.06, 11.41, 29.44], [-5.06, 11.41, 26.51], [-8.0, 11.41, 26.48], [-8.02, 11.4, 23.62], [-8.01, 14.29, 23.62], [-5.07, 11.44, 20.9], [-7.94, 11.43, 20.71], [-10.95, 14.29, 29.3], [-8.0, 14.29, 29.44], [-8.0, 14.29, 26.51], [-10.94, 14.29, 26.48], [-10.96, 14.31, 23.62], [-10.93, 5.66, 23.56], [-8.0, 14.3, 20.84], [-11.12, 14.37, 20.21]], "largest_force_eV_per_A": 0.032}, "notes_on_the_results": {"warnings": ["TbAs has few states at its Fermi level, which its faces, strain or doping can therefore move, and it's calculated without spin–orbit coupling."]}, "run_times": ["structure search with the learned potential PET-MAD and D3 (169 atoms): 191 s on 16 vCPUs (AMD EPYC).", "r²SCAN+rVV10 relaxation of a slab in our DFT code, 5 runs (64 to 169 atoms): 34 to 591 s each on 16 vCPUs (AMD EPYC, Intel Xeon).", "r²SCAN+rVV10 single point of a slab in our DFT code, 2 runs (169 atoms): 626 to 723 s each on 60 vCPUs (Intel Xeon).", "r²SCAN+rVV10 single point of a slab in our DFT code, 3 runs (64 to 105 atoms): 88 to 764 s each on 16 vCPUs (AMD EPYC, Intel Xeon)."]}